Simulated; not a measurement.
{"property": "capture of carriers at a defect's level", "host": "β-Si₃N₄", "formula": "Si3N4", "space_group": "P6_3/m", "defect": "O on a site of N next to Si on a site of N", "symbol": "O_N–Si_N", "level": "(0/-1)", "lies_on": "site 2 of N's 2 kinds (3 Si at a mean 1.74 Å in the crystal) and site 2 of N's 2 kinds (3 Si at a mean 1.74 Å in the crystal)", "series": ["Capture at the levels of O_N–Si_N in β-Si₃N₄", "Capture at the (0/-1) level of O_N in β-Si₃N₄, alone and with a neighbouring defect", "Capture at the (0/-1) level of Si_N in β-Si₃N₄, alone and with a neighbouring defect"], "method": "Every value is calculated by DFT, and not measured, in our plane-wave PAW DFT code. Each is under its method's name: the screened hybrid HSE06; DD-r²SCAN, which is r²SCAN with a share of 1/ε∞ = 0.248 of unscreened exact exchange; the middle-range hybrid HISS; or plain r²SCAN, whose gap is too narrow. The cell has 168 sites, on r²SCAN's lattice, with one mean-value k-point and smooth cutoffs centred on 510 eV (HSE06 and HISS) and 540 eV (DD-r²SCAN and r²SCAN). Each charge's start came from a search of many sites, shapes and spins in r²SCAN and HSE06, on an earlier build. HSE06 relaxed those starts. To find two states that a downhill path joins, one charge's structure is then given the other charge and relaxed. Each method relaxed both states at those spins, and followed each along the line through the minima, with closed shells kept unpolarised. Lower electronic states were searched for at both minima's structures, and not at the other points. The points take a looser SCF tolerance than the default, which moved a test's energy by under 0.2 meV. Where the carrier leaves its orbital on the defect, the difference of the two curves is extended as a straight line. Levels have Kumagai and Oba's correction (Phys. Rev. B 89, 195205), and count from that method's own band edges. The ions beyond the cell are added, as a second vibration that a point charge displaces, to the relaxation energies, Huang–Rhys factors, light, barriers and cross-sections. Cross-sections follow Alkauskas, Yan and Van de Walle (Phys. Rev. B 90, 075202), on each method's anharmonic curves. All take HSE06's electron–phonon coupling with the bands within 26 meV of the edge, uncorrected for the cell's charge, and a point charge's Sommerfeld factor at HSE06's harmonic mean mass. That analysis is by our own code. There is no spin–orbit coupling, dispersion term, vibrational entropy or narrowing of the gap by vibrations.", "lab_check": {"result": "This kind missed most of the marks that were set before it was compared with measurements. Only its levels passed. The figures are HSE06's, mostly for Si, Ge and GaN, and no gate oxide or silicon nitride was checked.", "levels": "Passed in HSE06 and DD-r²SCAN, and missed in the other two. 55 of 57 were found, and missed by 0.13 eV on average (10% of the gap), and by up to 0.67. DD-r²SCAN's missed by 0.13, HISS's by 0.18 and r²SCAN's by 0.28. Differences within a host missed by 0.14 eV, which is 90% of their mean size, though those over 0.2 eV had the right sign in 93% of pairs. The only three in oxides (Ga₂O₃ and ZnO) were all about 0.4 eV too shallow (34 to 71% of their depth). HSE06's gaps of GaN and AlN are 8% too narrow, and the other hybrids' 5 to 16% too wide. Oxides' gaps may be further off.", "relaxation_energies": "Missed. 20 were too large by 0.17 eV on average (53% of the measured mean), as an offset and not a factor, and the other hybrids' were larger still. In GaN about 0.07 eV of that comes from how the measured ones are defined. Changes within a host were good to 28%, and those over 0.1 eV had the right sign in 96% of pairs. Ten phonon energies were 37% too low, largely as they leave out the ions beyond the cell.", "light": "Missed. All 16 energies were too low, by 0.45 eV on average (17%; DD-r²SCAN's missed by 12% and HISS's by 11%) and by up to 1.3 in ZnO, though changes over 0.2 eV within a host all had the right sign. Ten widths in GaN were within 11% on average, but their order was unreliable.", "cross_sections": "Missed badly. 30 of 44 got a value. The 16 that release under three times their relaxation energy were off by a median factor of 10, and by up to 10⁵. The other 14 were off by a median factor of about 6,000, and by up to 10¹⁰ or more, nearly all too low, as were all 7 at attractive centres.", "barriers": "Missed. The cross-sections' own had a value for only 11, which missed by 0.02 eV on average, or as much as their size. Of the 16 classical barriers on the curves, 8 were under 0.1 eV, and the rest were 0.12 to 2.3 eV. So a high barrier or a small cross-section here doesn't show that the real capture is slow."}, "known_error": "A random sample, of 69 levels of 25 defects, was repeated in HSE06 in a cell about twice as large, at one k-point. In gaps over 2 eV the levels moved by 0.3% of the gap on average, the relaxation energies by 1.5% of their mean and the barriers by 5% of theirs. In narrower gaps those were 1.3%, 7% and 27%, the last mostly in a few cases. Cross-sections typically moved under twofold, but at worst by over 10⁵ (in Ge). By the later, fuller set of those repeats, about one in nine distances between the minima, and one in seven Huang–Rhys factors, moved by 10% or more. Searching 26 crossings in all coordinates changed their barriers by about 20% of their mean, and lowered 5 by over 0.1 eV. In a small cell, VASP's HSE06 repeated 172 sums of the two relaxation energies to 0.3% of their mean in the wider gaps, and to 0.5% in the narrower. In one more it ended in another electronic state, and was 55% higher. A barrier that rests on an extended curve is rough. Searching 61 defects again, with three times the random moves, found a lower state at 7 of their 183 stable charges (4%).", "definitions": "Q is the mass-weighted distance along the straight line from the higher charge's minimum (x = 0) to the lower's (x = 1). A charge's relaxation energy is its energy at the other's structure above its own minimum. Its phonon energy is from the cell's curvature along Q about that minimum, and its Huang–Rhys factor counts the phonons in its relaxation. A barrier on the curves is the least classical energy at which the two states meet, with the carrier at its band's edge. Tunnelling or a crossing off the line can make a real activation energy far lower, and a repulsive centre's field adds to it. Marcus's is (released − λ)²/4λ, for the mean relaxation energy λ, where the two are within twofold. A capture is inverted if it releases more than the final charge's relaxation energy. Light's energies are vertical ones, between the level and that band's edge. They're given where they lie in the gap and both charges keep the carrier on the defect, and don't show that it glows. A width is at half height, for a Gaussian. It takes one vibration along the line for all those in the cell, and so is narrower than they would give wherever soft and stiff ones both take part. A cross-section is for direct capture by many phonons alone, into one final structure, and is the coefficient over √(3kT/m), with the density-of-states mass. It leaves out capture through excited or hydrogen-like states, other vibrations, Auger capture and light, so a real one can be far larger. The carrier is taken to be in its band, though many oxides trap holes by themselves. A host's atom between the sites, with an empty site beside it, has sometimes just swung aside by about 1 Å, with its bonds whole. A small v is a vacancy.", "notes_with_values_in_HSE06_unless_they_name_another_method": ["Some of these results are doubtful; see the notes after them."], "band_gap_eV": {"HSE06": 5.77, "DD-r²SCAN": 6.95, "HISS": 6.62, "r²SCAN": 4.99}, "level_above_valence_band_eV": {"HSE06": 3.93, "DD-r²SCAN": 4.37, "HISS": 4.4, "r²SCAN": 3.25}, "distance_between_the_minima_u½Å": {"HSE06": 3.72, "DD-r²SCAN": 3.78, "HISS": 3.85, "r²SCAN": 3.62}, "longest_move_of_an_atom_Å": {"HSE06": 0.61, "DD-r²SCAN": 0.63, "HISS": 0.64, "r²SCAN": 0.6}, "part_of_each_relaxation_energy_from_ions_beyond_the_cell_eV": 0.21, "states": [{"charge": 0, "net_spin_μB": 0, "structure_in_HSE06": "One Si lies between the sites, with 4 Si at 2.15 to 2.76 Å, 1 N at 2.77 Å and 1 O at 2.78 Å. One O lies on a 3-fold site of N, with 3 Si at 1.70 to 1.92 Å. A 3-fold site of N is empty, 1.11 Å from the Si and 3.03 Å from the O. Those two atoms are 2.78 Å apart.", "relaxation_energy_eV": {"HSE06": 1.07, "DD-r²SCAN": 1.07, "HISS": 1.08, "r²SCAN": 1.03}, "phonon_energy_meV": {"HSE06": 42, "DD-r²SCAN": 42, "HISS": 43, "r²SCAN": 41}, "Huang_Rhys_factor": {"HSE06": 22.0, "DD-r²SCAN": 22.0, "HISS": 22.0, "r²SCAN": 22.0}}, {"charge": -1, "net_spin_μB": 1, "structure_in_HSE06": "One Si lies between the sites, with 4 Si at 2.17 to 2.54 Å and 1 N at 2.80 Å. One O lies 0.76 Å from a 3-fold site of N, with 2 Si at 1.59 to 1.66 Å. A 3-fold site of N is empty, 1.09 Å from the Si and 3.19 Å from the O. Those two atoms are 2.89 Å apart.", "relaxation_energy_eV": {"HSE06": 1.6, "DD-r²SCAN": 1.81, "HISS": 1.89, "r²SCAN": 1.53}, "phonon_energy_meV": {"HSE06": 33, "DD-r²SCAN": 34, "HISS": 34, "r²SCAN": 33}, "Huang_Rhys_factor": {"HSE06": 44.0, "DD-r²SCAN": 49.0, "HISS": 51.0, "r²SCAN": 42.0}}], "electron_capture": {"reaction": "O_N–Si_N(0) + e⁻ → O_N–Si_N(-1)", "centre": "neutral", "energy_released_eV": {"HSE06": 1.84, "DD-r²SCAN": 2.58, "HISS": 2.22, "r²SCAN": 1.73}, "barrier_rests_on_an_extended_curve_in": "HSE06, DD-r²SCAN, HISS and r²SCAN", "barrier_on_the_curves_eV": {"HSE06": 0.02, "HISS": 0.04, "r²SCAN": 0.02}, "Marcus's_barrier_eV": {"HSE06": 0.05, "DD-r²SCAN": 0.22, "HISS": 0.09, "r²SCAN": 0.04}, "emitted_light_eV": {"HSE06": 0.24, "DD-r²SCAN": 0.76, "HISS": 0.33, "r²SCAN": 0.21}, "its_width_at_0_K_eV": {"DD-r²SCAN": 0.53}, "absorbed_light_that_frees_the_carrier_eV": {"HSE06": 2.91, "DD-r²SCAN": 3.64, "HISS": 3.3, "r²SCAN": 2.76}, "direct_multiphonon_cross_section_at_300_K_cm²": {"HSE06": 1.1e-14, "DD-r²SCAN": 3.7e-16, "HISS": 8.5e-15, "r²SCAN": 1.2e-14}, "its_range_among_the_hybrids_in_decades": 1.5, "in_HSE06": {"coupling_eV_per_u½Å": 0.027, "coupling_taken_at": "O_N–Si_N(-1)", "Sommerfeld_factor_at_300_K": 1.0, "coefficient_at_300_K_cm³_per_s": 1.6e-07, "cross_section_cm²": {"150 K": 1.6e-14, "450 K": 9.6e-15}, "its_activation_energy_near_300_K_eV": -0.01}}, "hole_capture": {"reaction": "O_N–Si_N(-1) + h⁺ → O_N–Si_N(0)", "centre": "attractive", "energy_released_eV": {"HSE06": 3.93, "DD-r²SCAN": 4.37, "HISS": 4.4, "r²SCAN": 3.25}, "barrier_on_the_curves_eV": {"HSE06": "not found, as the level stops moving", "DD-r²SCAN": "not found, as the level stops moving", "HISS": "not found, as the level stops moving", "r²SCAN": "not found, as the level stops moving"}, "Marcus's_barrier_eV": {"HSE06": 1.26, "DD-r²SCAN": 1.49, "HISS": 1.43, "r²SCAN": 0.76}, "emitted_light_eV": {"HSE06": 2.86, "DD-r²SCAN": 3.31, "HISS": 3.32, "r²SCAN": 2.23}, "its_width_at_0_K_eV": {"HSE06": 0.44, "DD-r²SCAN": 0.43, "HISS": 0.43, "r²SCAN": 0.44}, "absorbed_light_that_frees_the_carrier_eV": {"HSE06": 5.53, "DD-r²SCAN": 6.19, "HISS": 6.3, "r²SCAN": 4.78}, "no_cross_section": "The curves give none."}, "agreement_between_methods": {"the_level_lies": {"in the gap's upper half": "HSE06, DD-r²SCAN, HISS and r²SCAN"}, "the_electron's_capture_is": {"inverted": "HSE06, DD-r²SCAN, HISS and r²SCAN"}, "the_hole's_capture_is": {"inverted": "HSE06, DD-r²SCAN, HISS and r²SCAN"}, "range_of_λ_among_the_hybrids_as_percent_of_its_mean": 11}, "atoms_in_HSE06": {"orbital_that_takes_the_carrier": "By Löwdin's projections at x = 0.5 and one k-point, which can make like atoms differ, it has 43% on Si4 (mostly p), 11% on Si6 (mostly p), 8% on Si1 (mostly p) and 7% on O1 (mostly p), and 2% on the half of the atoms that is furthest from the defect.", "bonds_and_near_distances_that_change_most_Å_from_0_to_-1": ["Si4–O1 1.826 → 2.545", "Si3–O1 1.924 → 1.660", "Si2–O1 1.697 → 1.592", "Si4–N1 1.723 → 1.778", "N3–Si8 1.740 → 1.691", "Si7–N2 1.700 → 1.653"], "columns": "atom | place at x = 0, in Å from the defect's middle | move to x = 1, in Å | moments at x = 0 and 1, in μB", "nearest_atoms": ["Si1 | 0.28 -0.78 0.52 | -0.02 0.17 -0.10 | 0.00 0.13", "O1 | 0.54 1.50 -1.04 | -0.36 0.00 -0.49 | 0.00 0.06", "Si2 | 1.40 1.84 -2.47 | -0.06 -0.03 -0.11 | 0.00 0.01", "Si3 | -0.89 0.20 -1.01 | -0.01 0.09 -0.15 | 0.00 0.03", "Si4 | 1.33 1.77 0.57 | -0.01 -0.10 0.15 | 0.00 0.35", "Si5 | -0.81 0.29 2.08 | 0.03 0.03 0.03 | 0.00 0.03", "Si6 | -0.63 -2.73 0.51 | 0.02 0.11 -0.01 | 0.00 0.10", "N1 | 1.57 3.47 0.50 | -0.01 -0.05 0.05 | 0.00 0.04", "N2 | 0.49 1.50 2.07 | 0.01 -0.01 0.19 | 0.00 0.04", "N3 | 0.55 1.28 -3.86 | 0.03 -0.05 -0.15 | 0.00 0.00", "Si7 | 1.37 1.83 3.49 | 0.04 0.00 0.11 | 0.00 0.01", "Si8 | 1.36 1.77 -5.32 | 0.03 -0.01 -0.09 | 0.00 0.00"]}, "curves_in_HSE06": {"columns": "x | Q in u½Å | the cell's energy in eV above its own minimum, of O_N–Si_N(0) | of O_N–Si_N(-1). Brackets mark a point that the curve leaves out, as one charge's electrons are changing their state there or before it, and a dash one that wasn't obtained.", "points": ["-0.62 | -2.30 | 2.681 | –", "-0.50 | -1.87 | 1.466 | –", "-0.37 | -1.37 | 0.636 | –", "-0.27 | -1.02 | 0.302 | (1.963)", "0.00 | 0.00 | 0.000 | 1.393", "0.17 | 0.62 | 0.059 | 1.038", "0.33 | 1.24 | 0.187 | 0.703", "0.50 | 1.86 | 0.341 | 0.413", "0.67 | 2.48 | 0.502 | 0.189", "0.83 | 3.10 | 0.671 | 0.048", "1.00 | 3.72 | 0.863 | 0.000", "1.28 | 4.78 | 1.291 | 0.147", "1.57 | 5.85 | 1.915 | 0.601", "1.88 | 6.98 | 2.812 | 1.393", "2.20 | 8.19 | 4.081 | 2.590"]}, "host_crystal": {"primitive_cell_Å": ["0.0000 0.0000 -2.9061", "3.8027 -6.5865 0.0000", "-7.6055 0.0000 0.0000"], "supercell_matrix": [[0, 2, 1], [0, 1, -1], [-4, -1, 0]], "nearest_image_Å": 13.2, "means_over_directions_in_r²SCAN": {"optical_permittivity": 4.02, "static_permittivity": 7.75, "mean_longitudinal_optical_phonon_meV": 130}, "masses_of_one_band_and_valley_in_HSE06": {"electron": {"density_of_states": 0.71, "harmonic_mean": 0.47}, "hole": {"density_of_states": 1.0, "harmonic_mean": 0.96}}}, "notes_on_the_results": {"notes_with_values_in_HSE06_unless_they_name_another_method": ["In HSE06, DD-r²SCAN, HISS and r²SCAN the level stops moving along the line before it reaches the valence band. An excited state, which an extended curve may follow, or other motions could still take it there, so this doesn't show that holes are captured slowly.", "In HSE06, DD-r²SCAN, HISS and r²SCAN an atom moves by over 0.6 Å, so one straight vibration describes the change only roughly."]}, "run_times": ["HSE06 relaxation and search for lower electronic states in our DFT code, 3 runs (168 atoms): 18 to 25 s each on one H100.", "HSE06 in our DFT code: both charges' relaxations, the points of both curves, and the searches for lower electronic states (168 atoms): 134 s on one H100.", "HSE06 relaxation of the perfect supercell, and band edges in the primitive cell, in our DFT code (168 atoms): 12 s on one H200.", "HSE06 electron–phonon couplings with the band edges in our DFT code (168 atoms): 111 s on one H100.", "DD-r²SCAN in our DFT code: both charges' relaxations, the points of both curves, and the searches for lower electronic states (168 atoms): 169 s on one H100.", "DD-r²SCAN relaxation of the perfect supercell, and band edges in the primitive cell, in our DFT code (168 atoms): 16 s on one H200.", "HISS in our DFT code: both charges' relaxations, the points of both curves, and the searches for lower electronic states (168 atoms): 174 s on one H100.", "HISS relaxation of the perfect supercell, and band edges in the primitive cell, in our DFT code (168 atoms): 27 s on one H200.", "r²SCAN in our DFT code: both charges' relaxations, the points of both curves, and the searches for lower electronic states (168 atoms): 622 s on 32 vCPUs (AMD EPYC 9755).", "r²SCAN relaxation of the perfect supercell, and band edges in the primitive cell, in our DFT code (168 atoms): 9 s on 32 vCPUs (AMD EPYC)."]}